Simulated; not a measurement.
{"formula": "K4ZnSi2O7", "space_group": "P-1", "property": "relaxed structure and formation energy", "method": {"name": "r²SCAN", "program": "dft", "known_error": "On oxides and halides in our tests, it missed measured formation enthalpies by 0.07 eV per atom and volumes by 1% on average. Its competing phases and elements may have used any of our builds. Put on one zero, their energies agreed within 0.13 meV per atom in nine of ten, but about one magnetic run in fifty ended in another state."}, "notes": ["A learned potential took the relaxation's first steps, and DFT finished it. No distortion of lower symmetry was looked for, except any that an order of spins or orbitals brings, so the crystal may be unstable against one.", "The hull is built from a list of measured and predicted phases of these elements, in the same method. Most of those were relaxed by a learned potential and then loosely by DFT, which in a few left the potential's cell as it was.", "A label such as K1 counts that element's sites, in the structure's order.", "The formation energy is relative to bcc K, hcp Zn, diamond Si and O₂ molecules.", "Our list of phases has no other structure of this formula, so none was compared.", "The gap in r²SCAN is typically 20 to 30% too narrow, by our tests."], "structure": {"cell": {"a": 6.144, "b": 6.614, "c": 6.818, "alpha": 112.2, "beta": 100.99, "gamma": 105.27}, "sites": [["K", "2i", 0.19, 0.4375, 0.783], ["K", "2i", 0.414, 0.9512, 0.7122], ["Zn", "1a", 0, 0, 0], ["Si", "2i", 0.2803, 0.4283, 0.2743], ["O", "1h", 0.5, 0.5, 0.5], ["O", "2i", 0.0295, 0.2662, 0.2811], ["O", "2i", 0.2775, 0.6625, 0.2588], ["O", "2i", 0.3228, 0.2373, 0.0599]], "relaxed_in": "r²SCAN", "before_relaxation": {"source": "a calculated one from the Open Quantum Materials Database", "space_group": "P-1", "cell": {"a": 6.104, "b": 6.662, "c": 6.836, "alpha": 112.66, "beta": 100.81, "gamma": 105.4}, "sites": [["K", "2i", 0.1892, 0.4309, 0.7803], ["K", "2i", 0.4195, 0.9505, 0.7141], ["Zn", "1a", 0, 0, 0], ["Si", "2i", 0.2795, 0.4317, 0.2737], ["O", "1h", 0.5, 0.5, 0.5], ["O", "2i", 0.024, 0.2703, 0.2809], ["O", "2i", 0.2799, 0.6678, 0.2607], ["O", "2i", 0.325, 0.2407, 0.0579]]}}, "values": {"formation_energy_eV_per_atom": -2.351, "energy_above_hull_meV_per_atom": 74, "cohesive_energy_eV_per_atom": 4.79, "band_gap_eV": 3.36, "gap_is_direct": false, "least_direct_gap_eV": 3.5, "density_g_per_cm3": 2.77, "volume_Å3_per_atom": 16.72, "magnetic_order": "none", "dimensions_of_bonding": 3, "is_polar": false, "nearest_neighbours_Å": {"Si–O": 1.6, "Zn–O": 1.99, "K–O": 2.66}, "neighbours": {"K1": "7 O at 2.70 to 3.03 Å [1 more O at 3.55 Å]", "K2": "6 O at 2.66 to 3.02 Å", "Zn": "4 O (2 at 1.99 and 2 at 2.03 Å) [ZnO₄ square, angles 79 to 101°]", "Si": "4 O (1 at 1.60 and 3 at 1.65 Å) [SiO₄ tetrahedron, angles 102 to 115°]", "O1": "2 Si at 1.65 Å (180° apart) and 4 K at 3.02 Å", "O2": "1 Si at 1.65 Å, 1 Zn at 1.99 Å (Si–O–Zn 90°) and 3 K (1 at 2.74, 1 at 2.77 and 1 at 3.03 Å)", "O3": "1 Si at 1.60 Å and 4 K at 2.66 to 2.88 Å", "O4": "1 Si at 1.65 Å, 1 Zn at 2.03 Å (Si–O–Zn 89°) and 4 K at 2.68 to 2.89 Å"}, "shortest_distances_of_other_pairs_Å": {"Zn–Si": 2.59, "K–Si": 3.24, "Si–Si": 3.31, "K–K": 3.48, "K–Zn": 3.5}, "lowest_mixture_of_other_formulas": [{"formula": "K2ZnSiO4", "space_group": "Pca2_1", "share_of_atoms": 0.571, "formation_energy_eV_per_atom": -2.341, "structure_is_from": "the Materials Project"}, {"formula": "K2SiO3", "space_group": "Cmce", "share_of_atoms": 0.429, "formation_energy_eV_per_atom": -2.538, "structure_is_by_analogy": true}], "energy_above_that_mixture_meV_per_atom": 74}, "notes_on_the_results": {"notes": ["Through its 4 O, Zn shares edges with 2 Si. Through its 4 O, Si shares an edge with 1 Zn, and a corner with 1 Si (Si–O–Si 180°). That count leaves out K.", "The K₂SiO₃ in the mixture lies 5 meV per atom below a measured form, which is in space group P2_1/c (COD 1530995).", "No moments survive from a start with parallel spins.", "The band gap is indirect, from the zone-boundary point k = (0, 0, 0.5) to Γ. The least direct gap lies at Γ. Here k is in the reciprocal axes of the conventional cell."]}, "run_times": {"relaxation_and_ground_state": ["The learned potential PET-MAD, first guess at the structure, which DFT may not use (14 atoms): 14 s on 4 vCPUs (AMD EPYC).", "r²SCAN single point, 2 runs (14 atoms): 10 s (48 k-points, spin-polarised) and 12 s (180 k-points) on 16 vCPUs (Intel Xeon).", "r²SCAN relaxation (14 atoms, 48 k-points, 6 steps): 11 s on 16 vCPUs (Intel Xeon).", "r²SCAN single point with band energies (14 atoms, 48 k-points, bands at 161 k-points): 15 s on 16 vCPUs (Intel Xeon).", "r²SCAN single point with band energies (14 atoms, 48 k-points, bands at 30 k-points): 25 s on 4 vCPUs (Intel Xeon).", "Together these used 15 vCPU-minutes."]}}